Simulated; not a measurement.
{"formula": "C8H14CdO12", "space_group": "P-1", "property": "refractive index and optical absorption", "method": {"name": "r²SCAN+rVV10 by independent particles, moved to HSE06's gap, without excitons, local fields, phonons or spin–orbit coupling", "program": "dft", "known_error": "In our tests on three crystals of molecules or rare-gas atoms the refractive index was 6 to 9% too high, partly because their relaxed cells are denser than the measured ones."}, "notes": ["Local fields, which are strong in a molecule or a molecular ion, would lower the index most along its bonds, and can halve the birefringence, though they hardly changed a carbonate's.", "The onsets rest on HSE06's gap, which is too narrow in such crystals, and leave out excitons, which lower a real edge and so take back much of that error, or reverse it. In our two tests, that gap lay 0.3 and 0.4 eV above the measured edge of absorption.", "The remaining notes are on the crystal's structure and ground state.", "In a crystal of molecules, the gap in r²SCAN+rVV10 was typically 35 to 45% narrower than by G₀W₀ in our tests."], "values": {"refractive_index_at_long_wavelengths": 1.64, "electronic_permittivity": 2.69, "refractive_index_at_589_nm": 1.67, "refractive_index_at_589_nm_by_polarisation": {"at 35° from b": 1.47, "at 33° from a": 1.63, "nearly perpendicular to the ab plane": 1.87}, "birefringence_at_long_wavelengths": 0.364, "birefringence_at_589_nm": 0.403, "abbe_number": 33, "onset_of_direct_absorption_at_1_per_μm_eV": 4.85, "onset_above_band_gap_eV": 0.31, "onset_of_direct_absorption_at_10_per_μm_eV": 5.16, "direct_absorption_at_589_nm_per_μm": 0, "efficiency_of_an_ideal_solar_cell_0.5_μm_thick_by_direct_absorption_percent": 0.0}, "structure": {"cell": {"a": 5.252, "b": 7.191, "c": 9.396, "alpha": 110.02, "beta": 107.37, "gamma": 89.34}, "sites": [["Cd", "1a", 0, 0, 0], ["H", "2i", 0.2073, 0.733, 0.2943], ["H", "2i", 0.2291, 0.3601, 0.0127], ["H", "2i", 0.2529, 0.3633, 0.5168], ["H", "2i", 0.3381, 0.7181, 0.0329], ["H", "2i", 0.397, 0.3616, 0.1826], ["H", "2i", 0.3675, 0.9047, 0.5718], ["H", "2i", 0.5162, 0.9183, 0.1445], ["C", "2i", 0.0482, 0.8286, 0.6466], ["C", "2i", 0.0843, 0.7168, 0.3648], ["C", "2i", 0.1745, 0.8163, 0.5227], ["C", "2i", 0.1667, 0.4182, 0.7342], ["O", "2i", 0.1695, 0.9388, 0.7864], ["O", "2i", 0.1801, 0.2676, 0.3881], ["O", "2i", 0.2107, 0.4837, 0.8811], ["O", "2i", 0.2715, 0.2789, 0.08], ["O", "2i", 0.3412, 0.8457, 0.1172], ["O", "2i", 0.3236, 0.4652, 0.6673]], "relaxed_in": "r²SCAN+rVV10", "starting_structure": "a measured one from the Crystallography Open Database"}, "ground_state": {"method": "r²SCAN+rVV10", "program": "dft", "energy_above_hull_meV_per_atom": 124, "magnetic_order": "none"}, "notes_on_the_results": {"notes": ["Every transition is moved up by 1.34 eV, which makes the least direct gap 4.58 eV, as in HSE06. The band gap in HSE06 is 4.55 eV, and without phonons nothing is absorbed between the two.", "The transition across r²SCAN+rVV10's least direct gap, at Γ, is weak: its Kane energy 2|p|²/m is 0.02 eV, as a mean over polarisations. The first transition at that point whose mean Kane energy is 1 eV or more lies 0.61 eV higher.", "Some polarisation reaches 1 per μm at 4.64 eV, and at 5.25 eV all of them do, a spread of 0.61 eV. The first polarisation lies nearly perpendicular to the ab plane and the last at 28° from b, 79° apart. In between, the strongest absorption falls back to 0.98 per μm, at 4.70 eV.", "Up to 12 eV, the mean ε₂, smoothed by 0.1 eV, has peaks of 3.6 at 5.7 eV and 1.9 at 9.2 eV.", "The remaining notes are on the crystal's structure and ground state.", "Its volume ends 7% smaller than in the measured structure from which it began. The calculation leaves out thermal and zero-point expansion."]}, "run_times": {"this_property": ["HSE06 single point with band energies (35 atoms, 20 k-points, bands at 6 k-points): 18 s on 16 vCPUs (AMD EPYC).", "r²SCAN+rVV10 single point with independent-particle optics (35 atoms, 60 k-points, 30-point k-mesh for the optics, 150 bands, k·p interpolation between the k-points): 18 s on 16 vCPUs (AMD EPYC).", "r²SCAN+rVV10 single point with independent-particle optics (35 atoms, 60 k-points, 1 k-point for the optics, 49 empty bands): 17 s on 16 vCPUs (AMD EPYC).", "Together these used 14 vCPU-minutes."]}}